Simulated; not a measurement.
{"formula": "CsDy(SeO4)2", "space_group": "P-3", "property": "relaxed structure and formation energy", "method": {"name": "r²SCAN", "program": "our DFT code", "known_error": "On compounds of trivalent lanthanides with 4f in the core in our tests, it missed measured volumes by 1.5% and five formation enthalpies by 0.1 eV per atom on average. Its competing phases and elements may have used any of our builds. Put on one zero, their energies agreed within 0.13 meV per atom in nine of ten, but about one magnetic run in fifty ended in another state."}, "notes": ["A learned potential took the relaxation's first steps, and DFT finished it. No distortion of lower symmetry was looked for, except any that an order of spins or orbitals brings, so the crystal may be unstable against one.", "The hull is built from a list of measured and predicted phases of these elements, in the same method. Most of those were relaxed by a learned potential and then loosely by DFT, which in a few left the potential's cell as it was.", "A label such as O1 counts that element's sites, in the structure's order.", "Our list of phases has no other structure of this formula, so none was compared.", "Dy is calculated as trivalent, with its 4f electrons held in the core, so their moment and levels are left out. Its PAW file is pslibrary's, regenerated with an added f projector that was set by agreement with VASP.", "Holding 4f in the core leaves false steps in formation energy from one lanthanide to the next. In our tests against measurement, and relative to La₂O₃, the sesquioxides in plain r²SCAN are bound too weakly by 0.4 eV for each Pr, 0.25 for Nd and 0.1 for Sm, and too strongly by up to 0.1 for Tb to Er and 0.2 for Tm. Gd's and Lu's, with 4f in the valence, are 0.15 and 0.2 too weak on that scale. The steps are smaller in alloys. The energy above the hull mostly cancels these steps. A frozen 4f shell overstates the lanthanides' contraction. In our r²SCAN tests against measured cells, insulators' volumes were typically 2% too large with Pr or Nd and 1 to 2% too small with Dy to Tm, against 0.5% too large with Y, La or Lu.", "The gap in r²SCAN is usually too narrow, but the 4f levels that are left out, above all Pr's and Tb's, can really lie inside a wide gap, and make the real one narrower still."], "values": {"formation_energy_eV_per_atom": -1.712, "energy_above_hull_meV_per_atom": 0, "band_gap_eV": 4.97, "gap_is_direct": true, "least_direct_gap_eV": 4.97, "density_g_per_cm3": 4.19, "volume_Å3_per_atom": 19.19, "magnetic_order_without_4f_moments": "none", "dimensions_of_bonding": 3, "is_polar": false, "nearest_neighbours_Å": {"Se–O": 1.62, "Dy–O": 2.24, "Cs–O": 3.28}, "neighbours": {"Cs": "12 O (6 at 3.28 and 6 at 3.58 Å)", "Dy": "6 O at 2.24 Å [DyO₆ octahedron, angles 87 to 93°]", "Se": "4 O (1 at 1.62 and 3 at 1.65 Å) [SeO₄ tetrahedron]", "O1": "1 Se at 1.62 Å and 3 Cs at 3.28 Å", "O2": "1 Se at 1.65 Å, 1 Dy at 2.24 Å and 1 Cs at 3.58 Å"}, "lowest_mixture_of_other_formulas": [{"formula": "Dy2(SeO4)3", "space_group": "Pbcn", "share_of_atoms": 0.708, "formation_energy_eV_per_atom": -1.733, "structure_is_from": "the Materials Project"}, {"formula": "Cs2SeO4", "space_group": "Pnma", "share_of_atoms": 0.292, "formation_energy_eV_per_atom": -1.561, "structure_is_from": "the Materials Project"}], "energy_above_that_mixture_meV_per_atom": -29}, "structure": {"cell": {"a": 5.455, "c": 8.937}, "sites": [["Cs", "1a", 0, 0, 0], ["Dy", "1b", 0, 0, 0.5], ["Se", "2d", "1/3", "2/3", 0.2829], ["O", "2d", "1/3", "2/3", 0.1021], ["O", "6g", 0.0827, 0.3591, 0.3475]], "relaxed_in": "r²SCAN", "before_relaxation": {"source": "a calculated one from the Alexandria database", "space_group": "P-3", "cell": {"a": 5.554, "c": 9.161}, "sites": [["Cs", "1a", 0, 0, 0], ["Dy", "1b", 0, 0, 0.5], ["Se", "2d", "1/3", "2/3", 0.2864], ["O", "2d", "1/3", "2/3", 0.1068], ["O", "6g", 0.0883, 0.3563, 0.3499]]}}, "notes_on_the_results": {"notes": ["Through its 6 O, Dy shares corners with 6 Se. Through its 4 O, Se shares corners with 3 Dy. That count leaves out Cs.", "The formation energy is relative to bcc Cs, hcp Dy (taken without spin, though weak 5d moments would lower that metal by about 20 meV per atom in r²SCAN with 4f frozen), trigonal Se and O₂ molecules.", "The relaxed crystal is itself among the listed phases, one from Alexandria.", "No moments survive from a start with parallel spins.", "The band gap is direct, at Γ."]}, "run_times": {"relaxation_and_ground_state": ["The learned potential PET-OMat, first guess at the structure, which DFT may not use (12 atoms): 14 s on 4 vCPUs (AMD EPYC).", "Our DFT code, r²SCAN single point, 2 runs (12 atoms): 19 s (192 k-points) and 22 s (48 k-points, spin-polarised) on 4 vCPUs (Intel Xeon).", "Our DFT code, r²SCAN relaxation (12 atoms, 48 k-points, 6 steps): 22 s on 4 vCPUs (Intel Xeon).", "Our DFT code, r²SCAN single point with band energies, 2 runs (12 atoms, 48 k-points): 11 s (bands at 4 k-points) and 20 s (bands at 53 k-points) on 4 vCPUs (Intel Xeon).", "Together these used 7.2 vCPU-minutes."]}}